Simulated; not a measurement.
{"formula": "Y2IrAgC", "space_group": "P4/mmm", "property": "Mössbauer parameters", "of": {"nucleus": "193Ir"}, "method": {"name": "r²SCAN", "program": "dft", "known_error": "These runs use's own PAW data, which differ from the ground state's."}, "notes": ["Spin–orbit coupling is left out, which can move the gradients at and beside Ir. In our tests it moved some heavy elements' by next to nothing, and Bi's in Bi₂Se₃ by over half."], "values": {"sites": {"Ir": {"isomer_shift_mm_per_s": 1.35, "quadrupole_splitting_mm_per_s": -9.78, "Vzz_1e21_V_per_m2": -63.4, "asymmetry": 0, "Vzz_axis": "along c (towards a neighbouring C)"}}}, "structure": {"cell": {"a": 5.016, "c": 3.849}, "sites": [["Y", "2e", 0, 0.5, 0.5], ["Ir", "1a", 0, 0, 0], ["Ag", "1c", 0.5, 0.5, 0], ["C", "1b", 0, 0, 0.5]], "relaxed_in": "r²SCAN", "starting_structure": "a calculated one from the Open Quantum Materials Database"}, "ground_state": {"method": "r²SCAN", "program": "dft", "energy_above_hull_meV_per_atom": 0, "magnetic_order": "none"}, "notes_on_the_results": {"notes": ["The parameters are for atoms at rest. Velocities are for the γ ray of 73 keV. The splitting has the sign of eQVzz, for the ground level's tabulated quadrupole moment Q of +751 mb (Stone, IAEA, INDC(NDS)-0833, 2021).", "By Löwdin's projections in the DFT code, Ir's d orbitals hold 7.77 electrons, and dxy + dx²−y² − (dxz + dyz)/2 − dz² is +0.62, with z along the axis of Vzz. These counts move charge from anions to cations, so they compare only between sites with like neighbours, and to about 0.03 electron. A positive imbalance makes Vzz more positive, but uneven p orbitals, which aren't counted, often outweigh it.", "The isomer shift is against Ir metal, from the density at the nucleus by a straight line that is fitted to the measured shifts of 7 sites. So few sites make the known error itself unsure, and five of them are complex ions, which we calculated in salts of our own choice."]}, "run_times": {"this_property": ["r²SCAN single point with electric field gradients (5 atoms, 3,840 k-points): 26 s on 4 vCPUs (Intel Xeon).", "r²SCAN single point with electric field gradients on a coarser k-mesh as a check (5 atoms, 1,944 k-points): 30 s on 4 vCPUs (Intel Xeon).", "r²SCAN single point (5 atoms, 882 k-points): 14 s on 4 vCPUs (Intel Xeon).", "Together these used 4.7 vCPU-minutes."]}}